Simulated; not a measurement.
{"series": "A free film of a compound in the phase rutile (P4₂/mnm) with (101) faces, 6 layers of cations thick, in a 2×1 cell, at its crystal's own lattice, with 2 × (O replaced by NH) on each face of the cell", "what_changes": "the compound", "about": "These values are gathered from the members' own records, and the series may have further members that aren't given here. A pair of members is compared in the methods that have both. The methods disagree on it if two put it in opposite orders, each by more than any stated margin, and it's otherwise too close to tell if one is within that margin. Signs are counted likewise. A percentage is null where the mean size is within the margin. Agreement between methods doesn't show that they're right.", "quantities": [{"quantity": "the mean surface energy of its two faces, against free NH3 and H2O at 0 K, in J/m²", "methods_and_checks": ["Single points, in VASP unless another code is named, on r²SCAN+rVV10 structures that the learned potential PET-MAD searched, at 0 K with static nuclei. One-shot HSE06 is HSE06's energy and levels on r²SCAN+rVV10's orbitals, without self-consistency. It hasn't been checked against measurements. A search with twice the effort, from another seed, found a lower form, by over 0.02 J/m², in 3 of 34 films with an ending or moved ions that keep their phase. The largest gain was 0.09 J/m², or 8% of their mean surface energy. The records give the forms so found, but a film with no such start may have missed as much."], "members": [{"member": "TiO2", "r²SCAN+rVV10": 1.777, "r²SCAN": 1.559, "PBEsol": 1.361, "LDA": 1.574, "one-shot HSE06": 1.339}, {"member": "GeO2", "r²SCAN+rVV10": 1.918, "r²SCAN": 1.641, "PBEsol": 1.397, "LDA": 1.707, "one-shot HSE06": 1.313}], "agreement": {"margin": 0.02, "all methods": {"on_each_member's_sign": {"agree": 2, "disagree": 0}, "on_each_pair's_order": {"agree": 0, "disagree": 1}}, "r²SCAN against r²SCAN+rVV10": {"on_each_member's_sign": {"agree": 2, "disagree": 0}, "on_each_pair's_order": {"agree": 1, "disagree": 0}, "mean_difference": -0.247, "mean_absolute_difference_as_percent_of_the_mean_size": 13.4, "mean_absolute_difference_in_changes_between_members_as_percent_of_their_mean_size": 41.8}, "PBEsol against r²SCAN+rVV10": {"on_each_member's_sign": {"agree": 2, "disagree": 0}, "on_each_pair's_order": {"agree": 1, "disagree": 0}, "mean_difference": -0.468, "mean_absolute_difference_as_percent_of_the_mean_size": 25.4, "mean_absolute_difference_in_changes_between_members_as_percent_of_their_mean_size": 74.5}, "LDA against r²SCAN+rVV10": {"on_each_member's_sign": {"agree": 2, "disagree": 0}, "on_each_pair's_order": {"agree": 1, "disagree": 0}, "mean_difference": -0.207, "mean_absolute_difference_as_percent_of_the_mean_size": 11.2, "mean_absolute_difference_in_changes_between_members_as_percent_of_their_mean_size": 5.7}, "one-shot HSE06 against r²SCAN+rVV10": {"on_each_member's_sign": {"agree": 2, "disagree": 0}, "on_each_pair's_order": {"agree": 0, "disagree": 1}, "mean_difference": -0.521, "mean_absolute_difference_as_percent_of_the_mean_size": 28.2, "mean_absolute_difference_in_changes_between_members_as_percent_of_their_mean_size": 118.4}}}, {"quantity": "the film's energy over the compound's usual crystal, against free NH3 and H2O at 0 K, in meV per cation", "methods_and_checks": ["Single points, in VASP unless another code is named, on r²SCAN+rVV10 structures that the learned potential PET-MAD searched, at 0 K with static nuclei. One-shot HSE06 is HSE06's energy and levels on r²SCAN+rVV10's orbitals, without self-consistency. It hasn't been checked against measurements. A search with twice the effort, from another seed, found a lower form, by over 0.02 J/m², in 3 of 34 films with an ending or moved ions that keep their phase. The largest gain was 0.09 J/m², or 8% of their mean surface energy. The records give the forms so found, but a film with no such start may have missed as much."], "members": [{"member": "TiO2", "r²SCAN+rVV10": 461.9, "r²SCAN": 405.2, "PBEsol": 353.9, "LDA": 409.0, "one-shot HSE06": 348.0}, {"member": "GeO2", "r²SCAN+rVV10": 462.1, "r²SCAN": 395.4, "PBEsol": 336.6, "LDA": 411.2, "one-shot HSE06": 316.3}], "agreement": {"margin": 3.0, "all methods": {"on_each_member's_sign": {"agree": 2, "disagree": 0}, "on_each_pair's_order": {"agree": 0, "disagree": 0, "too_close_to_tell": 1}}, "r²SCAN against r²SCAN+rVV10": {"on_each_member's_sign": {"agree": 2, "disagree": 0}, "on_each_pair's_order": {"agree": 0, "disagree": 0, "too_close_to_tell": 1}, "mean_difference": -61.7, "mean_absolute_difference_as_percent_of_the_mean_size": 13.4, "mean_absolute_difference_in_changes_between_members_as_percent_of_their_mean_size": null}, "PBEsol against r²SCAN+rVV10": {"on_each_member's_sign": {"agree": 2, "disagree": 0}, "on_each_pair's_order": {"agree": 0, "disagree": 0, "too_close_to_tell": 1}, "mean_difference": -117.0, "mean_absolute_difference_as_percent_of_the_mean_size": 25.3, "mean_absolute_difference_in_changes_between_members_as_percent_of_their_mean_size": null}, "LDA against r²SCAN+rVV10": {"on_each_member's_sign": {"agree": 2, "disagree": 0}, "on_each_pair's_order": {"agree": 0, "disagree": 0, "too_close_to_tell": 1}, "mean_difference": -51.9, "mean_absolute_difference_as_percent_of_the_mean_size": 11.2, "mean_absolute_difference_in_changes_between_members_as_percent_of_their_mean_size": null}, "one-shot HSE06 against r²SCAN+rVV10": {"on_each_member's_sign": {"agree": 2, "disagree": 0}, "on_each_pair's_order": {"agree": 0, "disagree": 0, "too_close_to_tell": 1}, "mean_difference": -130.0, "mean_absolute_difference_as_percent_of_the_mean_size": 28.1, "mean_absolute_difference_in_changes_between_members_as_percent_of_their_mean_size": null}}}, {"quantity": "the film's gap, in eV", "methods_and_checks": ["Single points, in VASP unless another code is named, on r²SCAN+rVV10 structures that the learned potential PET-MAD searched, at 0 K with static nuclei. One-shot HSE06 is HSE06's energy and levels on r²SCAN+rVV10's orbitals, without self-consistency. The crystals' ionisation energies in HSE06, one-shot or self-consistent, against 9 from photoemission on oxides and GaN: 7% off on average (our mark is 10%), and 3 are too large in size; the changes between them are 71% off (mark 50%), and 24 of 27 go the right way. This missed our marks. A search with twice the effort, from another seed, found a lower form, by over 0.02 J/m², in 3 of 34 films with an ending or moved ions that keep their phase. The largest gain was 0.09 J/m², or 8% of their mean surface energy. The records give the forms so found, but a film with no such start may have missed as much. With hydrogen on the faces, the levels depend on which of several nearly tied arrangements is lowest. In 33 of our first 94 watered films with several forms, those within 0.1 eV of each other differed by over 0.5 eV in the vacuum's step, and by up to 1.9 eV, or 30% of an ionisation energy. One-shot gaps are wider than self-consistent ones by 10% in TiO2, 32% in CeO2, and within 5% of them in our other compounds that had both."], "members": [{"member": "TiO2", "r²SCAN+rVV10": 2.29, "one-shot HSE06": 3.7}, {"member": "GeO2", "r²SCAN+rVV10": 2.26, "one-shot HSE06": 3.48}], "agreement": {"margin": 0.05, "one-shot HSE06 against r²SCAN+rVV10": {"on_each_member's_sign": {"agree": 2, "disagree": 0}, "on_each_pair's_order": {"agree": 0, "disagree": 0, "too_close_to_tell": 1}, "mean_difference": 1.32, "mean_absolute_difference_as_percent_of_the_mean_size": 57.8, "mean_absolute_difference_in_changes_between_members_as_percent_of_their_mean_size": null}}}, {"quantity": "the crystal's ionisation energy through the film's faces, as their mean, in eV", "methods_and_checks": ["Single points, in VASP unless another code is named, on r²SCAN+rVV10 structures that the learned potential PET-MAD searched, at 0 K with static nuclei. One-shot HSE06 is HSE06's energy and levels on r²SCAN+rVV10's orbitals, without self-consistency. The crystals' ionisation energies in HSE06, one-shot or self-consistent, against 9 from photoemission on oxides and GaN: 7% off on average (our mark is 10%), and 3 are too large in size; the changes between them are 71% off (mark 50%), and 24 of 27 go the right way. This missed our marks. A search with twice the effort, from another seed, found a lower form, by over 0.02 J/m², in 3 of 34 films with an ending or moved ions that keep their phase. The largest gain was 0.09 J/m², or 8% of their mean surface energy. The records give the forms so found, but a film with no such start may have missed as much. With hydrogen on the faces, the levels depend on which of several nearly tied arrangements is lowest. In 33 of our first 94 watered films with several forms, those within 0.1 eV of each other differed by over 0.5 eV in the vacuum's step, and by up to 1.9 eV, or 30% of an ionisation energy. One-shot gaps are wider than self-consistent ones by 10% in TiO2, 32% in CeO2, and within 5% of them in our other compounds that had both."], "members": [{"member": "TiO2", "r²SCAN+rVV10": 6.59, "one-shot HSE06": 7.28}, {"member": "GeO2", "r²SCAN+rVV10": 7.32, "one-shot HSE06": 8.22}], "agreement": {"margin": 0.05, "one-shot HSE06 against r²SCAN+rVV10": {"on_each_member's_sign": {"agree": 2, "disagree": 0}, "on_each_pair's_order": {"agree": 1, "disagree": 0}, "mean_difference": 0.795, "mean_absolute_difference_as_percent_of_the_mean_size": 11.4, "mean_absolute_difference_in_changes_between_members_as_percent_of_their_mean_size": 28.8}}}, {"quantity": "the energy of the change from the bare film, against free NH3 and H2O at 0 K, in eV for each (O replaced by NH)", "methods_and_checks": ["Single points, in VASP unless another code is named, on r²SCAN+rVV10 structures that the learned potential PET-MAD searched, at 0 K with static nuclei. One-shot HSE06 is HSE06's energy and levels on r²SCAN+rVV10's orbitals, without self-consistency. It hasn't been checked against measurements. A search with twice the effort, from another seed, found a lower form, by over 0.02 J/m², in 3 of 34 films with an ending or moved ions that keep their phase. The largest gain was 0.09 J/m², or 8% of their mean surface energy. The records give the forms so found, but a film with no such start may have missed as much."], "members": [{"member": "TiO2", "r²SCAN+rVV10": 0.49, "r²SCAN": 0.499, "PBEsol": 0.363, "LDA": 0.327, "one-shot HSE06": 0.366}, {"member": "GeO2", "r²SCAN+rVV10": -0.212, "r²SCAN": -0.218, "PBEsol": -0.304, "LDA": -0.343, "one-shot HSE06": -0.418}], "agreement": {"margin": 0.03, "all methods": {"on_each_member's_sign": {"agree": 2, "disagree": 0}, "on_each_pair's_order": {"agree": 1, "disagree": 0}}, "r²SCAN against r²SCAN+rVV10": {"on_each_member's_sign": {"agree": 2, "disagree": 0}, "on_each_pair's_order": {"agree": 1, "disagree": 0}, "mean_difference": 0.0015, "mean_absolute_difference_as_percent_of_the_mean_size": 2.1, "mean_absolute_difference_in_changes_between_members_as_percent_of_their_mean_size": 2.1}, "PBEsol against r²SCAN+rVV10": {"on_each_member's_sign": {"agree": 2, "disagree": 0}, "on_each_pair's_order": {"agree": 1, "disagree": 0}, "mean_difference": -0.11, "mean_absolute_difference_as_percent_of_the_mean_size": 31.2, "mean_absolute_difference_in_changes_between_members_as_percent_of_their_mean_size": 5.0}, "LDA against r²SCAN+rVV10": {"on_each_member's_sign": {"agree": 2, "disagree": 0}, "on_each_pair's_order": {"agree": 1, "disagree": 0}, "mean_difference": -0.147, "mean_absolute_difference_as_percent_of_the_mean_size": 41.9, "mean_absolute_difference_in_changes_between_members_as_percent_of_their_mean_size": 4.6}, "one-shot HSE06 against r²SCAN+rVV10": {"on_each_member's_sign": {"agree": 2, "disagree": 0}, "on_each_pair's_order": {"agree": 1, "disagree": 0}, "mean_difference": -0.165, "mean_absolute_difference_as_percent_of_the_mean_size": 47.0, "mean_absolute_difference_in_changes_between_members_as_percent_of_their_mean_size": 11.7}}}, {"quantity": "the mean surface stress, in N/m", "methods_and_checks": ["Single points, in VASP unless another code is named, on r²SCAN+rVV10 structures that the learned potential PET-MAD searched, at 0 K with static nuclei. One-shot HSE06 is HSE06's energy and levels on r²SCAN+rVV10's orbitals, without self-consistency. It hasn't been checked against measurements. A search with twice the effort, from another seed, found a lower form, by over 0.02 J/m², in 3 of 34 films with an ending or moved ions that keep their phase. The largest gain was 0.09 J/m², or 8% of their mean surface energy. The records give the forms so found, but a film with no such start may have missed as much."], "members": [{"member": "TiO2", "r²SCAN+rVV10": -1.48}, {"member": "GeO2", "r²SCAN+rVV10": -3.71}]}]}